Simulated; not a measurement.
{"formula": "SrNi2Fe(PO4)3", "space_group": "Imma", "property": "a calculation that gave no result", "of": {"calculation": "the electrons' response", "settings": {"functional": "hse06"}}, "method": {"name": "the electrons' response in HSE06, for the crystal as relaxed in r²SCAN+U (U = 2.4 eV on Ni and 2.5 eV on Fe)", "program": "dft"}, "notes": ["The remaining notes are on the crystal's structure and ground state.", "In our tests on oxides, the gap in r²SCAN with a U missed measured ones by 0.5 eV on average, and was about as often too wide as too narrow.", "r²SCAN+U can choose the wrong magnetic order, or give one to a crystal that really has none."], "structure": {"cell": {"a": 10.401, "b": 13.163, "c": 6.519}, "sites": [["Sr", "4e", 0, 0.25, 0.4086], ["Ni", "8g", 0.25, 0.6335, 0.25], ["Fe", "4a", 0, 0, 0], ["P", "4e", 0, 0.25, 0.9135], ["P", "8g", 0.25, 0.0714, 0.25], ["O", "8h", 0, 0.1558, 0.0505], ["O", "8i", 0.118, 0.25, 0.7682], ["O", "16j", 0.1383, 0.0066, 0.7935], ["O", "16j", 0.2112, 0.1356, 0.4339]], "relaxed_in": "r²SCAN+U (U = 2.4 eV on Ni and 2.5 eV on Fe)", "starting_structure": "a calculated one from the Materials Project"}, "ground_state": {"method": "r²SCAN+U", "program": "dft", "energy_above_hull_meV_per_atom": 0, "magnetic_order": "antiferromagnetic"}, "notes_on_the_results": {"notes": ["It was stopped before it finished."]}, "run_times": {"this_calculation": ["HSE06 single point (76 atoms, 8 k-points, spin-polarised): 3.9 min on 16 vCPUs (AMD EPYC).", "HSE06 DFPT permittivity and Born charges with their ground state, unfinished (76 atoms, 8 k-points, spin-polarised): 10 h on 32 vCPUs (AMD EPYC).", "Together these used 321 vCPU-hours."]}}